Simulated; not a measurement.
{"formula": "Hf3Ti2Rh3", "space_group": "Immm", "property": "Bader charges", "method": {"name": "r²SCAN, with Bader's analysis of the density", "program": "our DFT code", "known_error": "In our tests on over 100 crystals, our DFT code's and VASP's mean charges of an element differed by 0.01 e in the median, and by about 0.3 e at most, in perchlorates, where our DFT code's match a calculation with all the electrons."}, "notes": ["Sites are numbered by element in the order of the structure's list, and are given only where an element's atoms differ by 0.05 e or more.", "A Bader charge is not an oxidation state: in a salt it's usually smaller, and in an alloy it also counts how the atoms share the space.", "Our own script averages the atoms' charges, and gives any maximum of the density on a bond between two like atoms of a non-metal or metalloid to those atoms.", "Electrons between the atoms, as in an electride, count as an atom's unless the density has a maximum there.", "The values leave out spin–orbit coupling.", "The remaining notes are on the crystal's structure and ground state.", "r²SCAN can give a metal moments that are too large, or that the real one lacks, and can choose the wrong order."], "caution": "The crystal's structure or ground state is in some doubt; see the notes after the results.", "values": {"mean_charges_e": {"Hf": 1.27, "Ti": 0.75, "Rh": -1.77}, "charges_of_unlike_sites_e": {"Hf1": 1.64, "Hf2": 1.09, "Rh1": -1.56, "Rh2": -1.88}, "mean_basin_volumes_Å3": {"Hf": 14.8, "Ti": 13.3, "Rh": 22.1}}, "structure": {"cell": {"a": 3.362, "b": 4.41, "c": 18.516}, "sites": [["Hf", "2a", 0, 0, 0], ["Hf", "4j", 0.5, 0, 0.3754], ["Ti", "4i", 0, 0, 0.2437], ["Rh", "2c", 0.5, 0.5, 0], ["Rh", "4j", 0.5, 0, 0.1209]], "relaxed_in": "r²SCAN", "starting_structure": "a calculated one from the Alexandria database"}, "ground_state": {"method": "r²SCAN", "program": "our DFT code", "energy_above_hull_meV_per_atom": 28, "magnetic_order": "antiferromagnetic"}, "notes_on_the_results": {"notes": ["The remaining notes are on the crystal's structure and ground state.", "Another structure of this formula, one built by analogy with a form of Hf₃Ti₂Ga₃, in space group P6_3/mcm, lies 26 meV per atom below the crystal.", "In its magnetic order, a distortion shifts atoms by up to 0.03 Å, which is averaged out in the structure that is given."]}, "run_times": {"this_property": ["Our DFT code, r²SCAN single point with Bader charges (16 atoms, 400 k-points, spin-polarised): 2.5 min on 16 vCPUs (Intel Xeon)."]}}